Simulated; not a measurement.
{"formula": "CuRhSe2", "space_group": "P2_1/m", "property": "orbital make-up of the electronic states", "method": {"name": "r²SCAN, with Löwdin's projections of the states", "program": "our DFT code", "known_error": "In our tests on 61 crystals, our DFT code and VASP agreed within 0.05 eV on a centre and 1 point on a share nine times in ten, but another choice of orbitals often changes a share by 10 to 60% of itself, and typically moves a centre by 0.1 eV, or by 0.3 for an early metal's d and 0.7 for a metal's p."}, "notes": ["Our DFT code projects the states on free atoms' orbitals, made orthogonal by Löwdin's method, and our own script averages over energy, so counts and shares are approximate.", "A shell's centre is the mean energy of the middle 80% of its filled states, over all its element's atoms, and its marks are the means around their 10% and 90% points. Its count includes its share of the bonds, so a formally empty shell has one too.", "Energies are from the valence-band top, and states are counted down to −12 eV, or −17 for Se 4p. A shell may have gaps between its marks, so its centre is a mean and needn't be a level. Weight in a distant band can pull a mark far out, and the centre too.", "The shares of the highest filled and the lowest empty state are means over any states that are degenerate with them. Those within 0.3 eV can differ, since a flatter band nearby can outweigh that state.", "The rest of the states lies in shells that aren't named, such as most elements' outer s, or in no orbital, as between the atoms. Most metals' empty p shells aren't projected on, so their neighbours' counts and shares take in part of that weight.", "These states are calculated without spin–orbit coupling, which would split Se 4p.", "The remaining notes are on the crystal's structure and ground state.", "r²SCAN puts Cu's and Ag's filled d levels too high, so such a compound's gap is typically 0.6 to 1.1 eV too narrow, and can close."], "values": {"filled_shells": {"Cu 3d": {"electrons_per_atom": 9.7, "centre_eV": -2.22, "lower_mark_eV": -3.3, "upper_mark_eV": -1.4}, "Rh 4d": {"electrons_per_atom": 8.0, "centre_eV": -2.5, "lower_mark_eV": -5.0, "upper_mark_eV": -0.8}, "Se 4p": {"electrons_per_atom": 4.4, "centre_eV": -3.61, "lower_mark_eV": -5.7, "upper_mark_eV": -0.7}}, "shares_within_0.3_eV_of_the_valence_band_top_percent": {"Se 4p": 64, "Rh 4d": 22, "Cu 3d": 11, "the rest": 3}, "shares_within_0.3_eV_of_the_conduction_band_bottom_percent": {"Rh 4d": 42, "Se 4p": 23, "Cu 3d": 6, "the rest": 29}, "shares_of_the_highest_filled_state_percent": {"Se 4p": 67, "Cu 3d": 16, "Rh 4d": 13, "the rest": 4}, "shares_of_the_lowest_empty_state_percent": {"Rh 4d": 46, "Se 4p": 16, "Cu 3d": 6, "the rest": 32}}, "structure": {"cell": {"a": 6.432, "b": 3.707, "c": 7.306, "beta": 107.27}, "sites": [["Cu", "2e", 0.1546, 0.25, 0.004], ["Rh", "2e", 0.7508, 0.25, 0.4884], ["Se", "2e", 0.134, 0.25, 0.6864], ["Se", "2e", 0.3439, 0.25, 0.3226]], "relaxed_in": "r²SCAN", "starting_structure": "a calculated one from the Alexandria database"}, "ground_state": {"method": "r²SCAN", "program": "our DFT code", "energy_above_hull_meV_per_atom": 106, "magnetic_order": "none"}, "run_times": {"this_property": ["Our DFT code, r²SCAN single point with density of states (8 atoms, 200 k-points, 1,080-point k-mesh for the density of states): 36 s on 16 vCPUs (Intel Xeon)."]}}